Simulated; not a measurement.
{"material": "ZnO with Ce on 2.08% of the cation sites and compensating vacancies on 2.08% of the cation sites, stress-free", "wanted": "its permittivity, stiffness and piezoelectric constants", "series": ["ZnO with 1 X on cation sites and 1 cation vacancy, in a cell of 48 formula units, stress-free: the element X changes", "ZnO with n Ce on cation sites and n cation vacancies, in a cell of 48 formula units, stress-free: the number n changes"], "method": "Plane-wave PAW DFT in our DFT code, at 0 K, in a neutral periodic cell of 48 formula units, Zn46CeO48, with a smooth cutoff centred at 570 eV (510 in HSE06). Structures were searched with the learned potential PET-MAD, and relaxed on the forces of r²SCAN+rVV10. The cations are in one fixed quasi-random arrangement. Vacancies and guest anions are on the lowest sites that a search of the stress-free phase found. The cell's a and c are relaxed, and it keeps its hexagonal shape. Values in r²SCAN, PBEsol, LDA and HSE06 are each relaxed again in that functional, on its own lattice. Gaps are between the last filled and the first empty level on four k-points that include Γ, after a search for lower electronic states. Optical permittivities and Born charges are by perturbation theory, on k-points that our DFT code refines. The ions' harmonic response, the stiffness and the Berry phases are by finite differences on a shifted 2×2×2 k-mesh, and in HSE06 on those four points.", "definitions": "Permittivities are relative and at fixed strain, stiffnesses are at fixed field, and piezoelectric constants are the proper ones. All are those of one domain, with no part from moving walls, hopping defects or a change of phase. Axis 3 is c, from a cation to the anion that it bonds along c, and the tensors are averaged about it. d33f = e33/C33 and e31f = e31 − e33·C13/C33 are a clamped film's, kt² = e33²/(e33² + ε₀·ε33·C33), and the sound speed is the longitudinal one at open circuit. The effective polar frequency is that at which one vibration with all the Born charges' strength would give the ions' part of the permittivity. The shifts are means along axis 3, for a field or a strain along it, and linearity is tested only there. Coordinations are Hoppe's effective ones.", "known_errors": ["Mean errors of r²SCAN+rVV10 against measurements at room temperature, with marks that were set beforehand: undoped wurtzites' stiffness, 5% on 15 values (mark 10%); undoped wurtzites' piezoelectric constants, 17% on 6 values (mark 20%); undoped wurtzites' static permittivity, 8% on 5 values (mark 15%); d33 in wurtzite alloys other than AlScN, 57% on 4 values (mark 30%), which misses; their gain in d33, 37% on 6 changes with doping (mark 50%); wurtzites' optical permittivity, 12% on 11 values (mark 10%) and 37% on 5 changes with doping (mark 50%), which misses.", "For ZnO and its alloys alone, the sizes were off by these amounts: static permittivity +12 to +18% (2 values); constants e +9 to +43% (3 values); constants d +71 to +122% (2 values); stiffness −19 to +14% (5 values); optical permittivity +13 to +20% (7 values).", "Most alloys' measured values are films' or resonators', and laboratories differ by up to about half, so that error may not all be the method's. Strained films, GaN's piezoelectric constants and hosts other than AlN, GaN and ZnO weren't checked against measurements.", "Against denser k-meshes, in three alloys, the semilocal permittivities, stiffnesses and e33 moved by 0.2% at most, and the shears' e by under 2%.", "In 8 polar cells VASP, along our DFT code's patterns of shifts, differed on average by 12.6% in the ions' part of ε33, 1.2% in e33 and 0.3% in C33.", "In 12 nitride alloys, the standard deviation between two or three quasi-random arrangements was 0 to 8% in e33, 1 to 12% in d33f and 0 to 5% in ε33."], "phases": {"wurtzite": {"static_permittivity_33": {"r²SCAN+rVV10": 10.29, "r²SCAN": 10.35, "PBEsol": 11.44, "LDA": 10.78, "HSE06": 9.67}, "static_permittivity_11": {"r²SCAN+rVV10": 10.73, "r²SCAN": 10.39, "PBEsol": 11.31, "LDA": 11.16, "HSE06": 9.17}, "optical_permittivity_33": {"r²SCAN+rVV10": 4.52, "r²SCAN": 4.47, "PBEsol": 5.3, "LDA": 5.14, "HSE06": 3.83}, "optical_permittivity_11": {"r²SCAN+rVV10": 4.44, "r²SCAN": 4.39, "PBEsol": 5.23, "LDA": 5.07, "HSE06": 3.75}, "e33_C_per_m2": {"r²SCAN+rVV10": 1.41, "r²SCAN": 1.31, "PBEsol": 1.28, "LDA": 1.39, "HSE06": 1.17}, "e31_C_per_m2": {"r²SCAN+rVV10": -0.5, "r²SCAN": -0.49, "PBEsol": -0.5, "LDA": -0.51, "HSE06": -0.45}, "e15_C_per_m2": {"r²SCAN+rVV10": -0.36, "r²SCAN": -0.38, "PBEsol": -0.4, "LDA": -0.37, "HSE06": -0.38}, "d33_pm_per_V": {"r²SCAN+rVV10": 12.6, "r²SCAN": 11.5, "PBEsol": 11.5, "LDA": 11.6, "HSE06": 9.6}, "d31_pm_per_V": {"r²SCAN+rVV10": -5.9, "r²SCAN": -5.5, "PBEsol": -5.6, "LDA": -5.6, "HSE06": -4.5}, "d15_pm_per_V": {"r²SCAN+rVV10": -11.2, "r²SCAN": -11.0, "PBEsol": -12.1, "LDA": -11.2, "HSE06": -9.5}, "d33f_pm_per_V": {"r²SCAN+rVV10": 6.73, "r²SCAN": 6.23, "PBEsol": 6.2, "LDA": 6.19, "HSE06": 5.53}, "e31f_C_per_m2": {"r²SCAN+rVV10": -1.19, "r²SCAN": -1.12, "PBEsol": -1.11, "LDA": -1.18, "HSE06": -0.98}, "thickness_coupling_kt2_percent": {"r²SCAN+rVV10": 9.5, "r²SCAN": 8.2, "PBEsol": 7.3, "LDA": 8.3, "HSE06": 7.0}, "C33_GPa": {"r²SCAN+rVV10": 210, "r²SCAN": 211, "PBEsol": 207, "LDA": 225, "HSE06": 212}, "C11_GPa": {"r²SCAN+rVV10": 187, "r²SCAN": 189, "PBEsol": 183, "LDA": 195, "HSE06": 196}, "C12_GPa": {"r²SCAN+rVV10": 117, "r²SCAN": 114, "PBEsol": 110, "LDA": 121, "HSE06": 109}, "C13_GPa": {"r²SCAN+rVV10": 104, "r²SCAN": 101, "PBEsol": 99, "LDA": 109, "HSE06": 96}, "C44_GPa": {"r²SCAN+rVV10": 32, "r²SCAN": 34, "PBEsol": 33, "LDA": 33, "HSE06": 40}, "sound_speed_along_c_km_per_s": {"r²SCAN+rVV10": 6.34, "r²SCAN": 6.33, "PBEsol": 6.23, "LDA": 6.41, "HSE06": 6.35}, "gap_eV": {"r²SCAN+rVV10": 1.21, "r²SCAN": 1.2, "PBEsol": 0.78, "LDA": 0.87, "HSE06": 2.51}, "lattice_constants_A": {"r²SCAN+rVV10": [3.219, 5.22], "r²SCAN": [3.231, 5.236], "PBEsol": [3.225, 5.236], "LDA": [3.182, 5.175], "HSE06": [3.247, 5.244]}, "what_explains_them_in_r²SCAN+rVV10": {"c_over_a": 1.622, "mean_u": 0.3761, "least_and_most_buckling_of_a_column_A": [0.63, 0.72], "volume_per_cation_site_A3": 23.43, "density_g_per_cm3": 5.782, "by_element": {"Zn": {"coordination": 4.0, "bond_A": 1.966, "bader_charge_e": 1.29, "born_charge_11_33_e": [2.08, 2.14], "shift_against_O_pm_per_MV_per_cm": 0.32, "shift_against_O_pm_per_percent_of_strain": 1.36}, "Ce": {"coordination": 4.4, "bond_A": 2.204, "bader_charge_e": 2.34, "born_charge_11_33_e": [5.11, 5.36], "shift_against_O_pm_per_MV_per_cm": 0.76, "shift_against_O_pm_per_percent_of_strain": 3.1}, "O": {"coordination": 3.9, "bond_A": 1.969, "bader_charge_e": -1.28, "born_charge_11_33_e": [-2.1, -2.17]}}, "largest_shear_stress_that_the_held_shape_leaves_GPa": 0.8, "vacancies'_and_guest_anions'_sites": [{"what": "cation vacancy", "bonded_sites": ["O", "O", "O", "O"], "nearest_dopant_A": 3.2}], "effective_polar_frequency_11_33_per_cm": [341, 366], "ions'_part_of_the_permittivity_33": {"linear": 5.77, "between fields of ±1 MV/cm": 5.77}, "with_the_ions_clamped": {"e33_C_per_m2": -0.69, "C33_GPa": 313}, "ions'_part_of_e33_C_per_m2": {"linear": 2.1, "between strains of ±0.5%": 2.1}}}}, "changes": {"from": "ZnO, stress-free", "the wurtzite phase's static permittivity along c": {"r²SCAN+rVV10": 0.77, "r²SCAN": 0.7, "PBEsol": 0.58, "LDA": 0.67, "HSE06": 0.63, "methods_agree_on_the_sign": "yes"}, "the wurtzite phase's e33, in C/m²": {"r²SCAN+rVV10": 0.08, "r²SCAN": 0.05, "PBEsol": 0.03, "LDA": 0.07, "HSE06": 0.01, "methods_agree_on_the_sign": "too close to tell"}, "the wurtzite phase's d33 with its plane clamped, in pm/V": {"r²SCAN+rVV10": 0.78, "r²SCAN": 0.52, "PBEsol": 0.45, "LDA": 0.68, "HSE06": 0.23, "methods_agree_on_the_sign": "yes"}, "the wurtzite phase's thickness coupling kt², in %": {"r²SCAN+rVV10": 0.9, "r²SCAN": 0.4, "PBEsol": 0.4, "LDA": 0.8, "HSE06": -0.1, "methods_agree_on_the_sign": "too close to tell"}, "the wurtzite phase's C33, in GPa": {"r²SCAN+rVV10": -13, "r²SCAN": -10, "PBEsol": -10, "LDA": -14, "HSE06": -7, "methods_agree_on_the_sign": "yes"}}, "r²SCAN+rVV10_structure_of_the_wurtzite_phase": {"cell_A": [[9.658, 0.0, 0.0], [0.0, 11.152, 0.0], [0.0, 0.0, 10.44]], "fractional_positions": {"Zn": "0.9990 0.9973 0.0040; 0.1680 0.2508 0.0005; 0.0072 0.1640 0.2539; 0.1710 0.4131 0.2567; 0.9620 0.9829 0.4963; 0.0051 0.1640 0.7530; 0.1724 0.4048 0.7355; 0.0069 0.4961 0.9966; 0.1678 0.7450 0.0021; 0.0000 0.6623 0.2500; 0.1635 0.9135 0.2515; 0.0092 0.4964 0.4970; 0.1674 0.7497 0.4980; 0.0028 0.6613 0.7474; 0.1655 0.9085 0.7570; 0.3343 0.9941 0.0024; 0.5148 0.2532 0.0000; 0.3444 0.1701 0.2307; 0.5043 0.4190 0.2493; 0.5236 0.2587 0.4995; 0.3515 0.1714 0.7740; 0.5064 0.4178 0.7470; 0.3348 0.4964 0.9961; 0.5005 0.7491 0.9996; 0.3345 0.6630 0.2493; 0.4927 0.9173 0.2596; 0.3344 0.4962 0.4962; 0.4941 0.7567 0.4973; 0.3351 0.6620 0.7482; 0.4974 0.9160 0.7442; 0.6646 0.9976 0.9987; 0.8391 0.2480 0.0024; 0.6743 0.1643 0.2527; 0.8385 0.4161 0.2482; 0.6450 0.0010 0.4984; 0.8551 0.2488 0.4985; 0.6770 0.1646 0.7474; 0.8388 0.4151 0.7498; 0.6718 0.5001 0.9988; 0.8357 0.7467 0.9976; 0.6648 0.6670 0.2489; 0.8248 0.9128 0.2440; 0.6751 0.5015 0.4985; 0.8282 0.7423 0.4994; 0.6670 0.6669 0.7482; 0.8334 0.9143 0.7501", "Ce": "0.2294 0.0930 0.5248", "O": "0.9951 0.9968 0.1919; 0.1695 0.2480 0.1876; 0.0126 0.1482 0.4434; 0.1712 0.4176 0.4386; 0.0048 0.9973 0.6831; 0.1814 0.2321 0.6898; 0.0046 0.1627 0.9398; 0.1708 0.4121 0.9287; 0.0057 0.4972 0.1850; 0.1667 0.7480 0.1905; 0.9981 0.6667 0.4390; 0.1474 0.9186 0.4416; 0.0059 0.4951 0.6874; 0.1689 0.7474 0.6876; 0.0021 0.6636 0.9365; 0.1655 0.9134 0.9428; 0.3275 0.9991 0.1899; 0.5145 0.2533 0.1861; 0.3682 0.1803 0.4164; 0.5083 0.4214 0.4375; 0.3277 0.0061 0.6998; 0.5079 0.2481 0.6884; 0.3420 0.1663 0.9557; 0.5051 0.4169 0.9355; 0.3363 0.4971 0.1847; 0.4987 0.7516 0.1882; 0.3319 0.6663 0.4377; 0.4795 0.9225 0.4442; 0.3380 0.4961 0.6869; 0.5000 0.7490 0.6879; 0.3344 0.6645 0.9375; 0.4993 0.9151 0.9345; 0.6593 0.9994 0.1873; 0.8415 0.2473 0.1911; 0.6837 0.1662 0.4414; 0.8392 0.4141 0.4375; 0.6678 0.9982 0.6880; 0.8433 0.2481 0.6876; 0.6747 0.1641 0.9361; 0.8372 0.4136 0.9386; 0.6722 0.5003 0.1873; 0.8340 0.7463 0.1861; 0.6599 0.6662 0.4375; 0.8056 0.9064 0.4325; 0.6738 0.4996 0.6878; 0.8366 0.7483 0.6884; 0.6673 0.6662 0.9370; 0.8338 0.9150 0.9382"}}, "run_times": ["one phase's search with PET-MAD, and its r²SCAN+rVV10 relaxations in our DFT code, 2 runs (95 atoms): 506 to 682 s each on 8 vCPUs (Intel Xeon).", "r²SCAN+rVV10 relaxations and responses to fields and strains, for 1 phase, in our DFT code (95 atoms): 4,619 s on 16 vCPUs (Intel Xeon).", "the phases relaxed again in r²SCAN, in our DFT code, with steps from PET-MAD (95 atoms): 141 s on 8 vCPUs (Intel Xeon).", "r²SCAN relaxations and responses to fields and strains, for 1 phase, in our DFT code (95 atoms): 3,257 s on 16 vCPUs (AMD EPYC).", "the phases relaxed again in PBEsol, in our DFT code, with steps from PET-MAD (95 atoms): 65 s on 8 vCPUs (Intel Xeon).", "PBEsol relaxations and responses to fields and strains, for 1 phase, in our DFT code (95 atoms): 5,165 s on 16 vCPUs (AMD EPYC).", "the phases relaxed again in LDA, in our DFT code, with steps from PET-MAD (95 atoms): 57 s on 8 vCPUs (Intel Xeon).", "LDA relaxations and responses to fields and strains, for 1 phase, in our DFT code (95 atoms): 7,378 s on 16 vCPUs (Intel Xeon).", "HSE06 relaxations and responses to fields and strains, for 1 phase, in our DFT code (95 atoms): 231 s on one H100."]}